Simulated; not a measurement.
{"formula": "SbOF3", "space_group": "P-1", "property": "point defect", "of": {"defect": "F vacancy", "site": ["F", "2i", 0.4011, 0.1293, 0.2699]}, "method": {"name": "DD-RSH-CAM supercell at one k-point, with the atoms held where r²SCAN+rVV10 left them after a search in PBEsol, and corrected for its size", "program": "VASP 6.6.1, with our DFT code for the band gap and the permittivities, and pydefect 0.10.1 for the correction", "known_error": "Seven anion vacancies' levels were 0.2 eV from measured ones on average."}, "notes": ["VASP then ran DD-RSH-CAM on three of the defect's structures and on the perfect cell, with the atoms held. Those are the states that were stable in r²SCAN or might become so, and the hybrid hasn't tested any other charge. The valence-band top is the perfect cell's highest level, moved by r²SCAN's step from its k-point to the true top, and the gap of 8.5 eV is DD-RSH-CAM's by our DFT code. These values leave out spin–orbit coupling, which hardly changes the ground state's gap. DD-RSH-CAM's share of exact exchange falls from 100% at short range to 44% at long range, which is the inverse of the crystal's electronic permittivity, and is half way between at 0.4 Å.", "The remaining notes are on the crystal's structure and ground state.", "The gap of a halide in r²SCAN+rVV10 is typically 25 to 35% too narrow, by our tests."], "caution": "Some of these results are doubtful; see the notes after them.", "values": {"host_band_gap_eV": 8.5, "stable_charges": [1, 0, -1], "transition_levels": [{"charges": "+1/0", "above_valence_band_eV": 5.38, "below_conduction_band_eV": 3.13}, {"charges": "0/-1", "above_valence_band_eV": 5.43, "below_conduction_band_eV": 3.07}]}, "structure": {"cell": {"a": 5.428, "b": 7.787, "c": 8.277, "alpha": 95.44, "beta": 115.02, "gamma": 100.42}, "sites": [["Sb", "2i", 0.0284, 0.0281, 0.2103], ["Sb", "2i", 0.0877, 0.3159, 0.5736], ["O", "2i", 0.0314, 0.7688, 0.6785], ["O", "2i", 0.1288, 0.8903, 0.3969], ["F", "2i", 0.0641, 0.8587, 0.0159], ["F", "2i", 0.184, 0.4475, 0.8003], ["F", "2i", 0.2336, 0.559, 0.5192], ["F", "2i", 0.3437, 0.1038, 0.9061], ["F", "2i", 0.4011, 0.1293, 0.2699], ["F", "2i", 0.4458, 0.2766, 0.6463]], "relaxed_in": "r²SCAN+rVV10", "starting_structure": "a calculated one from the Alexandria database"}, "ground_state": {"method": "r²SCAN+rVV10", "program": "our DFT code", "energy_above_hull_meV_per_atom": 33, "magnetic_order": "none"}, "notes_on_the_results": {"notes": ["Charges from +1 to −1 were calculated, in a supercell of 60 atoms whose images lie 9.6 Å apart. There, at one mean-value k-point, away from Γ, VASP relaxed seven defect structures with PBEsol, and then, with r²SCAN+rVV10, the best at each charge that the defect held. A relaxation stops, often at its first step in the second functional, once it is predicted to gain under 4 meV more in the first or 8 meV in the second, and that gain is counted. One that runs out of steps may have up to 50 meV left. The size correction (after Kumagai and Oba) uses a static permittivity of 2.9 to 7.2 by axis. Of three sites it is on the one that is lowest at a charge of +1, by 0.09 and 0.42 eV in PBEsol. Its other charges were started only there, and on another site its levels may differ. Of the six sites that F has, only three were calculated.", "As the Fermi level rises through the gap, the defect's charge goes from +1 to 0, then −1. (+1/0) lies 5.38 eV above the valence-band top and 3.13 eV below the conduction-band bottom. (0/−1) lies 5.43 eV above the valence-band top and 3.07 eV below the conduction-band bottom.", "Counting from the valence-band top, the study from r²SCAN+rVV10's energies, in HSE06's gap of 4.9 eV, has (+1/0) at 2.99 eV; (0/−1) at 3.21 eV. That puts (+1/0) 1.91 eV and (0/−1) 1.69 eV below HSE06's conduction-band bottom.", "At a charge of +1, its nearest Sb (at first 1.86 Å away) moves about 0.5 Å outwards. At a charge of 0, with one unpaired electron and 45% of the atoms' spin on one Sb, its nearest Sb (at first 1.86 Å away) moves about 0.05 Å inwards. At a charge of −1, its nearest Sb (at first 1.86 Å away) moves about 0.45 Å inwards.", "At a charge of −1, DD-RSH-CAM leaves a force of 2.8 eV/Å, net of any in the perfect cell, on an atom, so that state might gain up to some tenths of an eV by relaxing.", "The charge 0 is stable by only 0.02 eV, which is within this method's error, so it may not be stable at all. In our tests on nine oxides of Zn, Cd or main-group metals, DD-RSH-CAM's gap was always wider than the measured one, by 0.7 eV on average. So this gap may be too wide, and levels may lie nearer one edge or both than is given.", "The remaining notes are on the crystal's structure and ground state.", "The crystal's relaxation moved far from the starting structure.", "Another structure of this formula, one built by analogy with a form of IOF₃, in space group P2_12_12_1, whose strongest bonds, judged by their lengths, form a three-dimensional network, lies 27 meV per atom below the crystal."]}, "run_times": {"this_property": ["Our DFT code, r²SCAN DFPT permittivity and Born charges with their ground state (20 atoms, 40 k-points, further k-points of its own for the field's response): 40 s on 16 vCPUs (AMD EPYC).", "Our DFT code, RPA@r²SCAN dielectric matrix at one q-point with its ground state (20 atoms, 2 k-points, 1,276 empty bands, 150 eV screening cutoff): 44 s on 16 vCPUs (Intel Xeon).", "Our DFT code, DD-RSH-CAM single point (20 atoms, 18 k-points): 66 s on 16 vCPUs (Intel Xeon).", "Our DFT code, DD-RSH-CAM's screened stand-in single point with band energies (20 atoms, 18 k-points, bands at 1 k-point): 58 s on 16 vCPUs (AMD EPYC).", "Our DFT code, r²SCAN single point (20 atoms, 40 k-points): 17 s on 4 vCPUs (AMD EPYC).", "Our DFT code, r²SCAN single point (20 atoms, 140 k-points): 16 s on 16 vCPUs (AMD EPYC).", "Our DFT code, r²SCAN single point with band energies, 2 runs (20 atoms, 40 k-points): 8 s (bands at 14 k-points) and 24 s (bands at 128 k-points) on 16 vCPUs (AMD EPYC).", "Our DFT code, HSE06 single point with band energies (20 atoms, 18 k-points, bands at 1 k-point): 51 s on 16 vCPUs (AMD EPYC).", "Our DFT code, r²SCAN single point with band energies (20 atoms, 72 k-points, bands at 4 k-points): 8 s on 16 vCPUs (AMD EPYC).", "Our DFT code, r²SCAN DFPT Γ-point phonons, permittivity and Born charges with their ground state (20 atoms, 40 k-points, further k-points of its own for the field's response): 82 s on 16 vCPUs (Intel Xeon).", "pydefect, finite-size charge corrections, 8 runs: 2 to 3 s each on 4 vCPUs (AMD EPYC), summing to 20 s.", "Its runs, timed or not, include those on the perfect crystal, and the semilocal search for the defect's structures."]}}